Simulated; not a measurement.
{"formula": "AuRu(PO4)2", "space_group": "P-1", "property": "electric field gradients and quadrupole couplings", "method": {"name": "r²SCAN", "program": "dft", "known_error": "These runs use the DFT code's usual PAW data, as the ground state did."}, "notes": ["The gradients are for atoms at rest. Vzz is the tensor's principal value of largest size. A coupling is the size of eQVzz/h, for the isotope's tabulated quadrupole moment Q (Stone, IAEA, INDC(NDS)-0833, 2021). A site's number counts its element's sites in the structure's order.", "Spin–orbit coupling is left out, which can move the gradients at and beside Au. In our tests it moved some heavy elements' by next to nothing, and Bi's in Bi₂Se₃ by over half.", "The gradients are those of the magnetic state, whose order, uneven filling of the orbitals or slight distortion can give a site a gradient or an asymmetry that the structure's symmetry forbids. Where it makes a site's atoms differ, the largest is given. An NQR line leaves out the hyperfine field of that order, which would split it.", "The gradient at Ru depends on how its open d shell is filled, which spin–orbit coupling, left out here, can change. In our tests on four salts of Fe with nearly degenerate d orbitals, the splittings were mostly 1.6 to 3 times too large.", "The remaining notes are on the crystal's structure and ground state.", "The magnetic orders were compared without spin–orbit coupling, which is strong on Ru, and can change which is lowest.", "r²SCAN can choose the wrong magnetic order, or give one to a crystal that really has none."], "caution": "Some of these results are doubtful; see the notes after them.", "values": {"sites": {"Au": {"Vzz_1e21_V_per_m2": -19.9, "asymmetry": 0.55, "Vzz_axis": "towards a neighbouring O", "isotope": "197Au", "quadrupole_coupling_size_MHz": 263, "highest_NQR_line_MHz": 138}, "Ru": {"Vzz_1e21_V_per_m2": 15.1, "asymmetry": 0.84, "isotope": "101Ru", "quadrupole_coupling_size_MHz": 168, "highest_NQR_line_MHz": 45.6}, "P": {"Vzz_1e21_V_per_m2": -2.51, "asymmetry": 0.6}, "O1": {"Vzz_1e21_V_per_m2": 11.1, "asymmetry": 0.16, "isotope": "17O", "quadrupole_coupling_size_MHz": 6.88, "highest_NQR_line_MHz": 2.05}, "O2": {"Vzz_1e21_V_per_m2": 11.0, "asymmetry": 0.58, "isotope": "17O", "quadrupole_coupling_size_MHz": 6.82, "highest_NQR_line_MHz": 1.93}, "O3": {"Vzz_1e21_V_per_m2": -10.2, "asymmetry": 0.68, "isotope": "17O", "quadrupole_coupling_size_MHz": 6.34, "highest_NQR_line_MHz": 1.77}, "O4": {"Vzz_1e21_V_per_m2": 11.0, "asymmetry": 0.44, "isotope": "17O", "quadrupole_coupling_size_MHz": 6.81, "highest_NQR_line_MHz": 1.98}}}, "structure": {"cell": {"a": 4.694, "b": 4.998, "c": 7.328, "alpha": 81.32, "beta": 87, "gamma": 64.5}, "sites": [["Au", "1a", 0, 0, 0], ["Ru", "1b", 0, 0, 0.5], ["P", "2i", 0.3524, 0.3135, 0.712], ["O", "2i", 0.2253, 0.2243, 0.5542], ["O", "2i", 0.2278, 0.2586, 0.9016], ["O", "2i", 0.2771, 0.8756, 0.2825], ["O", "2i", 0.2886, 0.6448, 0.6674]], "relaxed_in": "r²SCAN", "starting_structure": "a calculated one from the Alexandria database"}, "ground_state": {"method": "r²SCAN", "program": "dft", "energy_above_hull_meV_per_atom": 60, "magnetic_order": "antiferromagnetic"}, "notes_on_the_results": {"notes": ["By Löwdin's projections in the DFT code, Au's d orbitals hold 9.31 electrons, and dxy + dx²−y² − (dxz + dyz)/2 − dz² is +0.38, with z along the axis of Vzz. These counts move charge from anions to cations, so they compare only between sites with like neighbours, and to about 0.03 electron. A positive imbalance makes Vzz more positive, but uneven p orbitals, which aren't counted, often outweigh it.", "The gradient at Au is less sure than the known error says. Those of linear gold(I) were 11 to 38% too small, and those of square-planar gold(III) up to 1.9 mm/s off, most of all where the measured one is near zero.", "Where the asymmetry is near 1, Vzz's sign and axis say little.", "The remaining notes are on the crystal's structure and ground state.", "The crystal's relaxation began in space group C2/m with 12 atoms in the primitive cell, and didn't keep that symmetry.", "Against the structure on which the magnetic orders were first compared, the lowest one's relaxation strains the crystal by up to 7.1% and shifts atoms by up to 0.40 Å.", "Without a U, the gap in r²SCAN of a compound with moments on an open d shell can be several times too narrow."]}, "run_times": {"this_property": ["r²SCAN single point with electric field gradients (24 atoms, 294 k-points, spin-polarised): 52 s on 16 vCPUs (Intel Xeon).", "r²SCAN single point (24 atoms, 294 k-points, spin-polarised): 72 s on 16 vCPUs (AMD EPYC).", "Together these used 33 vCPU-minutes."]}}